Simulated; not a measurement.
{"formula": "TiNb5", "space_group": "C2/m", "property": "Bader charges", "method": {"name": "r²SCAN, with Bader's analysis of the density", "program": "our DFT code", "known_error": "In our tests on over 100 crystals, our DFT code's and VASP's mean charges of an element differed by 0.01 e in the median, and by about 0.3 e at most, in perchlorates, where our DFT code's match a calculation with all the electrons."}, "notes": ["Sites are numbered by element in the order of the structure's list, and are given only where an element's atoms differ by 0.05 e or more.", "A Bader charge is not an oxidation state: in a salt it's usually smaller, and in an alloy it also counts how the atoms share the space.", "Our own script averages the atoms' charges, and gives any maximum of the density on a bond between two like atoms of a non-metal or metalloid to those atoms.", "Electrons between the atoms, as in an electride, count as an atom's unless the density has a maximum there."], "values": {"mean_charges_e": {"Ti": 0.95, "Nb": -0.19}, "charges_of_unlike_sites_e": {"Nb1": -0.12, "Nb2": -0.23, "Nb3": -0.19}, "mean_basin_volumes_Å3": {"Ti": 12.0, "Nb": 19.0}}, "structure": {"cell": {"a": 9.868, "b": 4.631, "c": 5.791, "beta": 125.93}, "sites": [["Ti", "2a", 0, 0, 0], ["Nb", "2c", 0, 0, 0.5], ["Nb", "4i", 0.3282, 0, 0.003], ["Nb", "4i", 0.3374, 0, 0.5151]], "relaxed_in": "r²SCAN", "starting_structure": "a calculated one from the Alexandria database"}, "ground_state": {"method": "r²SCAN", "program": "our DFT code", "energy_above_hull_meV_per_atom": 15, "magnetic_order": "none"}, "run_times": {"this_property": ["Our DFT code, r²SCAN single point with Bader charges (6 atoms, 864 k-points): 33 s on 4 vCPUs (AMD EPYC)."]}}